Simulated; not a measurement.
{"formula": "Ag4Zn5Sn", "space_group": "Immm", "property": "Mössbauer parameters", "of": {"nucleus": "119Sn"}, "method": {"name": "r²SCAN", "program": "dft", "known_error": "In our tests its isomer shifts missed 27 measured ones by 0.12 mm/s on average, and its splittings were typically a quarter off, and too large for tin(II)."}, "notes": ["The parameters are for atoms at rest. Velocities are for the γ ray of 23.87 keV. The splitting has the sign of eQVzz, for the excited level's tabulated quadrupole moment Q of −132 mb (Stone, IAEA, INDC(NDS)-0833, 2021).", "The isomer shift is against CaSnO₃ or SnO₂, from the density at the nucleus by a straight line that is fitted to the measured shifts of 27 sites. How well it ranks similar crystals hasn't been tested.", "Spin–orbit coupling is left out, which can move the gradients at and beside Sn. In our tests it moved some heavy elements' by next to nothing, and Bi's in Bi₂Se₃ by over half.", "The remaining notes are on the crystal's structure and ground state.", "r²SCAN puts grey tin, the reference for Sn, about 0.1 eV per atom too far below white tin, the metal (against the real difference in Mehl et al., arXiv:2010.07168). So a metal's formation energy can be about 0.1 eV too high for each Sn atom, as our fit to measured intermetallics also finds, with a wide scatter. That changes its energy above the hull only where elemental Sn is a competing phase."], "values": {"sites": {"Sn": {"isomer_shift_mm_per_s": 2.26, "quadrupole_splitting_mm_per_s": 0.25, "Vzz_1e21_V_per_m2": -2.99, "asymmetry": 0.0, "Vzz_axis": "along b"}}}, "structure": {"cell": {"a": 4.273, "b": 8.488, "c": 9.48}, "sites": [["Ag", "4g", 0, 0.2625, 0], ["Ag", "4i", 0, 0, 0.1895], ["Zn", "2b", 0, 0.5, 0.5], ["Zn", "8l", 0, 0.2885, 0.3131], ["Sn", "2c", 0.5, 0.5, 0]], "relaxed_in": "r²SCAN", "starting_structure": "a calculated one from the Alexandria database"}, "ground_state": {"method": "r²SCAN", "program": "dft", "energy_above_hull_meV_per_atom": 79, "magnetic_order": "none"}, "notes_on_the_results": {"notes": ["By Löwdin's projections, Sn's valence shell holds 1.76 s and 3.47 p electrons, of which the p orbital along the axis of Vzz holds 1.22 electrons, and the two across it 1.13 each on average. These counts move charge from anions to cations, so they compare only between sites with like neighbours, and to about 0.03 electron. In our tests an imbalance of under 0.2 electron followed the gradient poorly. In a few test crystals an s electron was worth about +3.6 mm/s of shift, and a p electron −0.4."]}, "run_times": {"this_property": ["r²SCAN single point with electric field gradients, 2 runs (10 atoms): 17 s (1,152 k-points) and 27 s (2,560 k-points) on 16 vCPUs (AMD EPYC).", "r²SCAN single point (10 atoms, 576 k-points): 48 s on 4 vCPUs (AMD EPYC).", "Together these used 15 vCPU-minutes."]}}